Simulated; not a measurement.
{"formula": "YHfCo2Zn", "space_group": "Imm2", "property": "electric field gradients and quadrupole couplings", "method": {"name": "r²SCAN", "program": "dft", "known_error": "In our tests on 74 crystals, none a known magnet or with a U, 83 quadrupole couplings lay typically 10% from the measured ones, but small ones can be far off, and in four salts with nearly degenerate d orbitals Fe's Mössbauer splittings were mostly 1.6 to 3 times too large."}, "notes": ["The gradients are for atoms at rest. Vzz is the tensor's principal value of largest size. A coupling is the size of eQVzz/h, for the isotope's tabulated quadrupole moment Q (Stone, IAEA, INDC(NDS)-0833, 2021).", "Spin–orbit coupling is left out, which can move the gradients at and beside Hf. In our tests it moved some heavy elements' by next to nothing, and Bi's in Bi₂Se₃ by over half.", "The gradients are those of the magnetic state, whose order, uneven filling of the orbitals or slight distortion can give a site a gradient or an asymmetry that the structure's symmetry forbids. Where it makes a site's atoms differ, the largest is given. An NQR line leaves out the hyperfine field of that order, which would split it.", "The remaining notes are on the crystal's structure and ground state.", "r²SCAN puts the magnetic metals Cr, Fe and Co too low in energy beside many of their compounds, so one that has been made can seem unstable, most of all where that element is among its competing phases.", "r²SCAN can give a metal moments that are too large, or that the real one lacks, and can choose the wrong order."], "caution": "Some of these results are doubtful; see the notes after them.", "values": {"sites": {"Y": {"Vzz_1e21_V_per_m2": 1.72, "asymmetry": 0.57}, "Hf": {"Vzz_1e21_V_per_m2": -11.5, "asymmetry": 0.91, "isotope": "177Hf", "quadrupole_coupling_size_MHz": 934, "highest_NQR_line_MHz": 182}, "Co": {"Vzz_1e21_V_per_m2": -1.13, "asymmetry": 0.44, "Vzz_axis": "at 45° to its shortest bond (to Co)", "isotope": "59Co", "quadrupole_coupling_size_MHz": 11.5, "highest_NQR_line_MHz": 2.42}, "Zn": {"Vzz_1e21_V_per_m2": 7.68, "asymmetry": 0.73, "isotope": "67Zn", "quadrupole_coupling_size_MHz": 22.6, "highest_NQR_line_MHz": 6.26}}}, "structure": {"cell": {"a": 4.126, "b": 5.275, "c": 7.694}, "sites": [["Y", "2a", 0, 0, 0], ["Hf", "2a", 0, 0, 0.42], ["Co", "4d", 0, 0.2873, 0.7109], ["Zn", "2b", 0, 0.5, 0.2036]], "relaxed_in": "r²SCAN", "starting_structure": "a calculated one from the Open Quantum Materials Database"}, "ground_state": {"method": "r²SCAN", "program": "dft", "energy_above_hull_meV_per_atom": 158, "magnetic_order": "antiferromagnetic"}, "notes_on_the_results": {"notes": ["By Löwdin's projections, Co's d orbitals hold 7.94 electrons, and dxy + dx²−y² − (dxz + dyz)/2 − dz² is +0.05, with z along the axis of Vzz. These counts move charge from anions to cations, so they compare only between sites with like neighbours, and to about 0.03 electron. A positive imbalance makes Vzz more positive, but uneven p orbitals, which aren't counted, often outweigh it.", "At Y, Hf and Zn, a coarser mesh of k-points may change the gradient by up to a quarter, or by 0.04 × 10²¹ V/m² where it is small.", "Where the asymmetry is near 1, Vzz's sign and axis say little."]}, "run_times": {"this_property": ["r²SCAN single point with electric field gradients, 2 runs (10 atoms, spin-polarised): 48 s (1,092 k-points) and 1.9 min (2,340 k-points) on 16 vCPUs (AMD EPYC).", "r²SCAN single point (10 atoms, 576 k-points, spin-polarised): 35 s on 16 vCPUs (AMD EPYC).", "Together these used 52 vCPU-minutes."]}}